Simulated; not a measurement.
{"formula": "K2CePuO4", "space_group": "P2/m", "property": "magnetic ground state among collinear orders", "method": {"name": "r²SCAN+U (U = 1 eV on Ce)", "program": "dft", "known_error": "On oxides and halides of Ce and uranium we have tested it on only two measured magnets, which are too few to give its error."}, "notes": ["The moments are spins alone, and a site's is that within a sphere whose radius is about 0.4 of its atom's shortest bond.", "A label such as O2 counts that element's sites, in the structure's order.", "The values with spin–orbit coupling rest on a further run, with no atom moved and the spins started along c. All the others leave it out. A small change in Ce's spin doesn't show that the coupling matters little.", "A partly filled 5f shell has several states in r²SCAN, and a calculation can end in one that is up to 0.1 eV per atom above the lowest, with another gap and another ranking of the magnetic orders.", "The moments on plutonium are the spins alone, without the orbital moment, which opposes the spin and is usually as large or larger. The real moments on plutonium, and their order, may be quite different, or they may vanish. With five 5f electrons plutonium's real moment is about 1 μB at most, and with six it is zero, so a larger spin here doesn't mean a larger real moment.", "The electrons with a U may settle in several states, and this is the lowest that a search found in this cell. The moment on Ce is the spin alone, without the orbital moment, which opposes the spin and is usually larger.", "r²SCAN puts the filled 5f levels of plutonium too high and the empty ones too low, so the real gap may be much wider than r²SCAN's, as it was by 1.5 to 2 eV in our tests of three dioxides."], "caution": "Some of these results are doubtful; see the notes after them.", "structure": {"cell": {"a": 6.301, "b": 3.618, "c": 6.557, "beta": 108.88}, "sites": [["K", "1a", 0, 0, 0], ["K", "1e", 0.5, 0.5, 0], ["Ce", "1f", 0, 0.5, 0.5], ["Pu", "1g", 0.5, 0, 0.5], ["O", "2m", 0.234, 0, 0.6928], ["O", "2n", 0.2736, 0.5, 0.3101]], "relaxed_in": "r²SCAN+U (U = 1 eV on Ce)", "starting_structure": "a calculated one from the Alexandria database"}, "values": {"magnetic_order": "ferromagnetic", "kind_of_order_is_decided_in_this_method": false, "net_moment_μB_per_formula_unit": 6.0, "magnetisation_T": 0.49, "site_moments_μB": {"Ce": 0.94, "Pu": 4.4, "O2": -0.04}, "with_spin_orbit": {"sizes_of_spin_moments_μB": {"Ce": 0.94, "Pu": 4.23}, "net_spin_moment_μB_per_formula_unit": 5.85}, "without_it_on_the_same_k_points": {"sizes_of_spin_moments_μB": {"Ce": 0.94, "Pu": 4.4}, "net_spin_moment_μB_per_formula_unit": 6.0}, "list_of_orders": [{"order": "parallel spins", "energy_meV_per_magnetic_atom": 0}, {"order": "spins opposed in none of the Pu–Pu pairs at 3.62 Å, none at 6.30 Å and all at 6.56 Å", "energy_meV_per_magnetic_atom": 0.0}, {"order": "spins opposed in half of the Pu–Pu pairs at 3.62 Å, half at 6.30 Å and all at 6.56 Å", "energy_meV_per_magnetic_atom": 2.7}, {"order": "spins opposed in none of the Pu–Pu pairs at 3.62 Å, all at 6.30 Å and all at 6.56 Å", "energy_meV_per_magnetic_atom": 2.7}, {"order": "spins opposed in all of the Pu–Pu pairs at 3.62 Å, all at 6.30 Å and all at 6.56 Å", "energy_meV_per_magnetic_atom": 5.0}, {"order": "Ce opposed to Pu", "energy_meV_per_magnetic_atom": 6.4}]}, "ground_state": {"method": "r²SCAN+U", "program": "dft", "energy_above_hull_meV_per_atom": 0}, "notes_on_the_results": {"notes": ["By their coarse meshes of k-points, the list's energies can be several meV off.", "The magnetic order is undecided, since the lowest states are too close to rank with confidence. One of them has opposed spins and no net moment, and the values are for another.", "This is the lowest state found from 11 collinear starts. The list's distances and energies, per Ce or Pu atom, are from rougher runs with fewer k-points, on the structure relaxed from parallel spins. With the full k-points, and relaxed only where that promised a gain, the best other state lies within 0.1 meV per Ce or Pu atom of it. In the rougher runs, an opposed order at +2.7 meV per Ce or Pu atom has a gap in r²SCAN+U that is 0.10 eV wider than parallel spins'. The list leaves out further states, from +2.7 up."]}}